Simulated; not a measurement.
{"formula": "In3AlAs4", "space_group": "P-43m", "property": "a dopant's or impurity's charge states, levels and formation energy", "of": {"defect": "Li on In's site"}, "series": ["Guests on In's site in In3AlAs4 (P-43m)", "Li on In's site in different crystals"], "results": {"r²SCAN+rVV10": {"method": {"name": "r²SCAN+rVV10 supercell at one k-point, searched from several starting structures in PBEsol, corrected for its size, and set against HSE06's band edges, with the energies of the states that are stable or nearly so from a larger supercell of 96 atoms at four k-points", "program": "VASP 6.6.1 for the supercells and the alignment of the band edges, and our DFT code for the host's permittivities, gap in HSE06 and competing phases, with our own scripts for the search, the relaxations and the size correction", "known_error": "As it's run here, against 16 measured levels of s and p elements on a site (12 in Si or Ge), this method was 0.09 eV off on average, or 7% of the gap (34% at worst), where guessing mid-gap is 31% off. That passed our mark. It gave no value for 2 more. The tests of the method as it's run here weren't blind: the calculation, and our rules for which values count, were refined after results on those cases had been seen, though nothing was fitted to them. Formation energies were checked only for 8 interstitial 3d metals in Si, and were 0.43 eV (16%) from measured ones on average, and mostly too low.", "formation_energies": "They are VASP's, all raised by 0.01 eV, which is our DFT code's difference from it on single points at a charge of −2, each with its own elements. That is because VASP's PAW files here are lighter."}, "values": {"host_band_gap_in_HSE06_eV": 1.04, "stable_charges": [0, -1, -2], "transition_levels": [{"charges": "0/-1", "above_valence_band_eV": 0.04, "below_conduction_band_eV": 0.99, "kind": "probably a shallow acceptor"}, {"charges": "-1/-2", "above_valence_band_eV": 0.31, "below_conduction_band_eV": 0.72}], "formation_energy_with_fermi_level_at_valence_band_top_eV": {"+2": 2.32, "0": 2.18, "-1": 2.22, "-2": 2.53}, "unpaired_electrons": {"0": 2, "-1": 1, "-2": 0}}, "bader_charges": {"method": "Bader's partition of r²SCAN+rVV10's density in our DFT code, on VASP's structures and spins, in units of e. They are usually much smaller than formal charges.", "by_the_cell's_charge": {"0": {"guest": 0.86, "atom_that_it_replaces": 0.84, "nearest_neighbours": [{"element": "As", "count": 4, "mean_charge": -1.19, "in_the_perfect_crystal": -1.15}]}, "−1": {"guest": 0.86, "atom_that_it_replaces": 0.84, "nearest_neighbours": [{"element": "As", "count": 4, "mean_charge": -1.25, "in_the_perfect_crystal": -1.15}]}, "−2": {"guest": 0.85, "atom_that_it_replaces": 0.84, "nearest_neighbours": [{"element": "As", "count": 4, "mean_charge": -1.3, "in_the_perfect_crystal": -1.15}]}}}, "second_code": {"method": "Our DFT code repeated the stable states in r²SCAN+rVV10 as single points on VASP's structures and spins, with its own PAW files and its own energies of the elements. It then searched each for a lower electronic state, with the spin free and the atoms held. The structures, the band edges, any change in a larger supercell and any hydrogen-like estimate are taken from the first calculation, so those aren't checked.", "levels_above_valence_band": {"(0/−1)": {"VASP_eV": 0.04, "dft_eV": 0.04, "difference_as_percent_of_the_gap": -0.3}, "(−1/−2)": {"VASP_eV": 0.31, "dft_eV": 0.3, "difference_as_percent_of_the_gap": -1.0}}, "formation_energy_from_the_elements_in_mid_gap": {"VASP_eV": 1.07, "dft_eV": 1.07, "difference_as_percent": 0.7}, "search_by_charge": {"0": "It found no state more than 0.05 eV lower.", "−1": "It found no state more than 0.05 eV lower.", "−2": "It found no state more than 0.05 eV lower."}}}, "HSE06": {"method": {"name": "HSE06 supercell at one k-point, with the atoms relaxed from where r²SCAN+rVV10 left them after a search in PBEsol, and corrected for its size, with r²SCAN+rVV10's changes of energy in a larger supercell of 96 atoms at four k-points", "program": "Our DFT code, after the semilocal runs in VASP 6.6.1, with our own scripts for the search, the relaxations and the size correction", "known_error": "As it's run here, against 18 measured levels of s and p elements on a site (13 in Si or Ge), this method was 0.08 eV off on average, or 9% of the gap (36% at worst), and mostly too high, where guessing mid-gap is 32% off. That passed our mark. The tests of the method as it's run here weren't blind: the calculation, and our rules for which values count, were refined after results on those cases had been seen, though nothing was fitted to them."}, "values": {"host_band_gap_eV": 1.04, "stable_charges": [0, -1, -2], "transition_levels": [{"charges": "0/-1", "above_valence_band_eV": 0.22, "below_conduction_band_eV": 0.82, "doubt": "Its hole may be widely spread, which in so small a cell makes it too deep"}, {"charges": "-1/-2", "above_valence_band_eV": 0.39, "below_conduction_band_eV": 0.64, "doubt": "Its hole may be widely spread, which in so small a cell makes it too deep"}]}}, "DD-RSH-CAM": {"method": {"name": "DD-RSH-CAM supercell at one k-point, with the atoms relaxed from where r²SCAN+rVV10 left them after a search in PBEsol, and corrected for its size, with r²SCAN+rVV10's changes of energy in a larger supercell of 96 atoms at four k-points", "program": "Our DFT code, after the semilocal runs in VASP 6.6.1, with our own scripts for the search, the relaxations and the size correction", "known_error": "As it's run here, against 16 measured levels of s and p elements on a site (13 in Si or Ge), this method was 0.10 eV off on average, or 10% of the gap (42% at worst), and mostly too high, where guessing mid-gap is 31% off. That passed our mark. It gave no value for 2 more. The tests of the method as it's run here weren't blind: the calculation, and our rules for which values count, were refined after results on those cases had been seen, though nothing was fitted to them."}, "values": {"host_band_gap_eV": 1.15, "stable_charges": [0, -1, -2], "transition_levels": [{"charges": "0/-1", "above_valence_band_eV": 0.25, "below_conduction_band_eV": 0.9, "doubt": "Its hole may be widely spread, which in so small a cell makes it too deep"}, {"charges": "-1/-2", "above_valence_band_eV": 0.46, "below_conduction_band_eV": 0.69, "doubt": "Its hole may be widely spread, which in so small a cell makes it too deep"}]}}}, "formation_energy_from_the_elements_in_mid_gap": {"about": "The guest comes from its element at 0 K, and any atom that it replaces returns to its own, so no compound limits their chemical potentials. The Fermi level is in the middle of HSE06's gap, and each method has its own lowest charge there. The elements have r²SCAN's structures and magnetic orders in each method, but for weak moments and moves worth under 0.05 eV, and any change that r²SCAN found in a larger supercell is added in each. Unless it's noted otherwise, the r²SCAN and rev-vdW-DF2 values are VASP's, shifted by our DFT code's difference from it on single points in r²SCAN. The HSE06 value comes from the same code and supercells as its levels, with no dispersion forces. The rev-vdW-DF2 value comes from single points in VASP on r²SCAN's structures and spins, at each charge within 0.5 eV of the lowest in r²SCAN. HSE06's and rev-vdW-DF2's formation energies haven't been checked against measurements.", "r²SCAN+rVV10": {"program": "VASP, shifted towards our DFT code", "charge": -2, "energy_eV": 1.07}, "HSE06": {"program": "our DFT code", "charge": -2, "energy_eV": 1.15, "by_charge_with_fermi_level_at_valence_band_top_eV": {"0": 1.57, "−1": 1.79, "−2": 2.18}}, "rev-vdW-DF2": {"program": "VASP, shifted towards our DFT code", "charge": -2, "energy_eV": 0.67}, "agreement": {"on_the_sign": "they agree", "spread_eV": 0.48, "spread_as_percent_of_the_mean_size": 50}}, "explaining_quantities": {"about": "These are for the first supercell, and the charges that came out stable, except those whose energy is only an estimate. Each functional relaxes from the last one's structure, and stops once it's predicted to gain under 8 meV more (16 in r²SCAN, after its first step), so distances may be a few hundredths of an Å off its own minimum, or still the last one's. One k-point can split bonds that should be equal, by as much as 6% for a soft centre in a narrow gap, and so a splitting of that size doesn't show a real distortion. A guest's move off its site may be false too. Orbitals are Kohn–Sham ones at the supercell's one k-point, which misses the band edges, and count from that functional's own valence-band top with no correction for the cell's charge, so they aren't transition levels. The nearest atoms needn't all be bonded.", "host_band_edges_on_r²SCAN+rVV10's_structure_with_the_mean_potentials_aligned": {"r²SCAN+rVV10": {"valence_band_top_eV": 0.0, "conduction_band_bottom_eV": 0.74}, "HSE06": {"valence_band_top_eV": -0.17, "conduction_band_bottom_eV": 0.87}}, "host_static_permittivity_in_r²SCAN_principal_values": [13.6, 13.6, 13.6], "r²SCAN+rVV10": {"moments_and_shares": "within VASP's atomic spheres", "nearest_atoms_of_the_replaced_atom_Å": {"As": [2.62, 2.62, 2.62, 2.63]}, "by_charge": {"0": {"nearest_atoms_Å": {"As": [2.46, 2.54, 2.55, 2.55]}, "guest_off_its_site_Å": 0.09, "largest_move_of_a_host_atom_Å": 0.2, "the_cell's_moment_μB": 2, "moment_on_the_guest_μB": 0.03, "highest_filled_orbital": {"eV": -0.38, "percent_on_the_guest": 2}, "lowest_empty_orbital": {"eV": -0.2, "percent_on_the_guest": 3}}, "-1": {"nearest_atoms_Å": {"As": [2.47, 2.48, 2.51, 2.51]}, "guest_off_its_site_Å": 0.02, "largest_move_of_a_host_atom_Å": 0.18, "the_cell's_moment_μB": 1, "moment_on_the_guest_μB": 0.01, "highest_filled_orbital": {"eV": -0.28, "percent_on_the_guest": 2}, "lowest_empty_orbital": {"eV": -0.1, "percent_on_the_guest": 2}}, "-2": {"nearest_atoms_Å": {"As": [2.47, 2.47, 2.47, 2.47]}, "guest_off_its_site_Å": 0.01, "largest_move_of_a_host_atom_Å": 0.18, "the_cell's_moment_μB": 0, "highest_filled_orbital": {"eV": -0.15, "percent_on_the_guest": 2}, "lowest_empty_orbital": {"eV": 2.19, "percent_on_the_guest": 0}}}}, "HSE06": {"moments_and_shares": "Hirshfeld's and Voronoi's, in our DFT code", "nearest_atoms_of_the_replaced_atom_Å": {"As": [2.62, 2.62, 2.62, 2.63]}, "by_charge": {"0": {"nearest_atoms_Å": {"As": [2.47, 2.54, 2.67, 2.67]}, "guest_off_its_site_Å": 0.14, "largest_move_of_a_host_atom_Å": 0.24, "the_cell's_moment_μB": 2, "moment_on_the_guest_μB": 0.08, "highest_filled_orbital": {"eV": -0.44, "percent_on_the_guest": 4}, "lowest_empty_orbital": {"eV": 0.28, "percent_on_the_guest": 7}}, "-1": {"nearest_atoms_Å": {"As": [2.48, 2.48, 2.52, 2.53]}, "guest_off_its_site_Å": 0.01, "largest_move_of_a_host_atom_Å": 0.17, "the_cell's_moment_μB": 1, "moment_on_the_guest_μB": 0.03, "highest_filled_orbital": {"eV": -0.3, "percent_on_the_guest": 5}, "lowest_empty_orbital": {"eV": 0.12, "percent_on_the_guest": 6}}, "-2": {"no_atom_moved_in_this_functional": true, "nearest_atoms_Å": {"As": [2.47, 2.47, 2.47, 2.47]}, "guest_off_its_site_Å": 0.01, "largest_move_of_a_host_atom_Å": 0.18, "the_cell's_moment_μB": 0, "highest_filled_orbital": {"eV": -0.21, "percent_on_the_guest": 5}, "lowest_empty_orbital": {"eV": 2.53, "percent_on_the_guest": 1}}}}, "DD-RSH-CAM": {"moments_and_shares": "Hirshfeld's and Voronoi's, in our DFT code", "nearest_atoms_of_the_replaced_atom_Å": {"As": [2.62, 2.62, 2.62, 2.63]}, "by_charge": {"0": {"nearest_atoms_Å": {"As": [2.45, 2.52, 2.62, 2.63]}, "guest_off_its_site_Å": 0.13, "largest_move_of_a_host_atom_Å": 0.25, "the_cell's_moment_μB": 2, "moment_on_the_guest_μB": 0.07, "highest_filled_orbital": {"eV": -0.43, "percent_on_the_guest": 4}, "lowest_empty_orbital": {"eV": 0.3, "percent_on_the_guest": 7}}, "-1": {"no_atom_moved_in_this_functional": true, "nearest_atoms_Å": {"As": [2.47, 2.48, 2.51, 2.51]}, "guest_off_its_site_Å": 0.02, "largest_move_of_a_host_atom_Å": 0.18, "the_cell's_moment_μB": 1, "moment_on_the_guest_μB": 0.03, "highest_filled_orbital": {"eV": -0.29, "percent_on_the_guest": 5}, "lowest_empty_orbital": {"eV": 0.21, "percent_on_the_guest": 6}}, "-2": {"no_atom_moved_in_this_functional": true, "nearest_atoms_Å": {"As": [2.47, 2.47, 2.47, 2.47]}, "guest_off_its_site_Å": 0.01, "largest_move_of_a_host_atom_Å": 0.18, "the_cell's_moment_μB": 0, "highest_filled_orbital": {"eV": -0.18, "percent_on_the_guest": 5}, "lowest_empty_orbital": {"eV": 2.56, "percent_on_the_guest": 1}}}}}, "structure": {"host": {"relaxed_in": "r²SCAN+rVV10", "relaxed_by": "our DFT code", "cell": {"a": 5.973}, "sites": [["In", "3c", 0, 0.5, 0.5], ["Al", "1a", 0, 0, 0], ["As", "4e", 0.2392, 0.2392, 0.2392]], "starting_structure": "an ordered model of a disordered alloy, made by putting other elements into a structure from the Materials Project or the Crystallography Open Database and relaxing it with the learned potential PET-OMat"}, "defect_in_r²SCAN+rVV10": {"supercell_vectors_Å": [[-5.973, -5.973, 5.973], [-5.973, 5.973, 5.973], [-5.973, 0.0, -11.945]], "the_16_nearest_atoms_from_the_guest_by_charge_Å": {"0": [["As", 1.35, -1.43, -1.48], ["As", 1.34, 1.52, 1.53], ["As", -1.28, 1.58, -1.54], ["As", -1.29, -1.51, 1.6], ["In", -2.83, -2.93, 0.0], ["In", -2.85, 0.03, -2.96], ["In", -2.86, 2.99, -0.01], ["In", 2.98, -2.89, -0.04], ["In", -2.87, 0.02, 3.01], ["Al", 0.15, -2.94, -2.98], ["In", 2.99, 2.95, 0.05], ["In", 3.0, -0.03, -2.94], ["In", 3.0, 0.06, 2.96], ["Al", 0.08, -2.97, 3.03], ["Al", 0.1, 3.03, -2.98], ["Al", 0.08, 3.02, 3.0]], "-1": [["As", 1.28, -1.51, -1.49], ["As", -1.27, -1.52, 1.49], ["As", -1.3, 1.51, -1.52], ["As", 1.31, 1.51, 1.52], ["In", -2.92, 2.93, -0.03], ["In", -2.9, -0.09, 2.94], ["In", 2.92, 2.92, 0.02], ["In", -2.9, 0.0, -2.94], ["In", 2.91, 0.0, 2.94], ["In", 2.91, -0.09, -2.95], ["In", -2.89, -2.98, 0.06], ["In", 2.9, -2.98, -0.07], ["Al", 0.01, 2.97, 2.99], ["Al", 0.0, 2.97, -2.99], ["Al", 0.06, -3.01, -2.98], ["Al", -0.05, -3.01, 2.98]], "-2": [["As", 1.3, 1.48, 1.49], ["As", -1.3, 1.47, -1.5], ["As", 1.29, -1.5, -1.48], ["As", -1.29, -1.51, 1.47], ["In", -2.91, 2.92, -0.06], ["In", 2.91, 2.92, 0.05], ["In", 2.91, 0.04, 2.94], ["In", -2.91, -0.09, 2.93], ["In", 2.91, -0.09, -2.94], ["In", -2.91, 0.04, -2.95], ["In", 2.91, -2.97, -0.07], ["In", -2.91, -2.97, 0.06], ["Al", 0.03, 2.96, 2.96], ["Al", -0.04, 2.96, -2.97], ["Al", -0.08, -3.0, 2.98], ["Al", 0.07, -3.0, -2.98]]}}}, "notes": {"on all the methods": ["Charges from +2 to −2 were calculated, in a supercell of 48 atoms whose images lie 10.3 Å apart. There, at one mean-value k-point, away from Γ, VASP relaxed 49 defect structures with PBEsol, and then, with r²SCAN+rVV10, the best at each charge that the defect held. A relaxation stops, often at its first step in the second functional, once it is predicted to gain under 4 meV more in the first or 8 meV in the second (16 after its first step), and that gain is counted. One that runs out of steps may have up to 50 meV left. The size correction (after Kumagai and Oba) uses a static permittivity of 13.6. Of the structures in PBEsol, 24 began from random distortions, at charges of +2, 0, −1 and −2, and eleven of these came to no usable end. Where PBEsol left other forms near the best there, the lowest few were relaxed in r²SCAN+rVV10 too. Last, six in PBEsol began from the best structure of a nearby charge. That stage found no clearly lower state that is counted.", "Only the nearest neighbours are listed, so longer bonds may be left out.", "Every value leaves out spin–orbit coupling, which in r²SCAN+rVV10 narrows the host's gap by 0.10 eV (14%).", "The host was relaxed with its symmetry kept. On a coarser k-mesh that both codes took, VASP's gap with the supercell's PAW files differs from our DFT code's in HSE06 by −0.013 eV (−1.3%), and in DD-RSH-CAM by −0.074 eV (−6.4%). The conduction-band bottom is set by our DFT code's gap, so depths below it from VASP's cells would change by as much against VASP's own.", "DD-RSH-CAM's share of exact exchange comes from the electronic permittivity in r²SCAN, and wasn't made self-consistent. Fitted to the screening in the random-phase approximation on r²SCAN's bands, its inverse range is 1.17 Å⁻¹.", "The search can still miss a lower structure. In 91 settled defects of a random sample, twelve further random starting structures at each charge that they held lowered the least energy at some Fermi level by over 0.1 eV in 11, in r²SCAN's first supercell. The median of those falls was 0.4 eV (17% of the gap), and the largest 1.9 eV. Counting unstable charges too, 27 of 424 states fell by over 0.1 eV. This record's values include no such further random structures.", "To scale any error here, 0.1 eV is 9.6% of this crystal's gap in HSE06. The tests and other runs of ours that the methods' notes cite mostly used earlier builds of the programs."], "on r²SCAN+rVV10": ["Aligned by the mean electrostatic potential, HSE06's valence-band top lies 0.17 eV below r²SCAN+rVV10's, and its conduction-band bottom 0.13 eV above r²SCAN+rVV10's, whose gap is 0.74 eV with the supercell's settings. Unless it is said below, a deep level stays put while those edges move, so its depth changes by that edge's shift.", "With r²SCAN+rVV10, VASP also relaxed the states that are stable or nearly so in a larger supercell, of 96 atoms whose images lie 14.6 Å apart, and corrected them likewise. That changed their energies by −0.15 eV at +2, −0.40 eV at 0, −0.22 eV at −1 and −0.04 eV at −2. In that cell they and the perfect crystal were last relaxed with four k-points in place of one, which by itself changed their energies by up to 0.01 eV, except that a state with a trapped or a widely spread carrier kept one, and takes that change from a state without it. The results include those changes, while the structures and the relaxation that follows a capture are the first cell's. Any other charge takes the change of the nearest one that was repeated. Counting from the valence-band top, the first cell alone gave (0/−1) not settled; (−1/−2) at 0.13 eV. A still larger cell might move (−1/−2) by up to as much again, either way.", "No positive state was found to be stable in the gap (though the crossing (+2/0) lies only 0.07 eV inside the valence band). At a charge of 0 and −1 the hole has a wide orbital made of the band's own states, so that hole's energy is counted from the valence-band top, and moves with it from r²SCAN to HSE06.", "At a charge of −2, it has 4 As at 2.47 Å, where In had 4 As at 2.63 Å. At a charge of −1, with one unpaired electron and 35% of the atoms' spin on two As, it has 4 As at 2.47 to 2.51 Å, where In had 4 As at 2.63 Å. At a charge of 0, with two unpaired electrons and 45% of the atoms' spin on three As, it has 4 As at 2.46 to 2.55 Å, where In had 4 As at 2.63 Å.", "At a charge of +2 it or the atoms near it can rearrange, but the best such structure that was found misses being stable by 0.14 eV where it comes nearest: it has 7 As at 2.70 to 3.00 Å, 1 Al at 2.73 Å and 2 In at 2.74 to 2.77 Å, where In had 4 As at 2.63 Å, and lies 2.5 Å off the site, and one As atom has moved 2.5 Å towards the defect's site, and two As have formed a bond of 2.52 Å.", "These energies put the crystal 8 meV per atom above its competing phases of other formulas, which is within the functional's error, so it is taken as level with them, which narrows the chemical potentials' range or fixes them.", "The following capture's numbers are only for information, and aren't settled, since a carrier has a wide orbital, which so small a cell confines. At a charge of −1 the defect can capture an electron from the conduction-band bottom, which frees 0.72 eV. The atoms then move, by 1.2 amu^½ Å in mass-weighted distance, and give 0.06 eV to phonons, so the emission peaks at 0.67 eV. They relax too little within the cell for the phonons' energy to be told from noise, but by a classical estimate the band is 0.13 eV wide at half its height at 300 K. As it came, that energy is 26 meV, for a Huang–Rhys factor of 2.1, which is only for information. The two states' parabolas cross 2.0 eV up, which is the classical barrier to capture without light. Any error in HSE06's gap passes into these energies.", "With the Fermi level at the valence-band top, the formation energy is 3.02 eV at a charge of +1. By these runs that charge is never stable, and in a larger cell the defect may not keep it.", "The level (0/−1) is probably shallow, since nearly all of its depth is the correction for the cell's size.", "The chemical potentials rest on energies at 0 K in r²SCAN+rVV10, by our DFT code, of the elements, the host and any competing phases, each relaxed within its symmetry and searched for lower magnetic states in small cells. Those phases were picked from lists of known and predicted crystals by earlier calculations and learned potentials' estimates, so one may have been missed. Unmeasured cells that seem to be only the host with a little of the guest weren't counted.", "The potentials depend on a compound of which our lists have no measured structure. If it isn't really so stable, the defect would usually cost less."], "on HSE06": ["Our DFT code then relaxed the perfect cell and six of the defect's structures in HSE06, on the same lattice but without dispersion forces. The perfect cell's atoms hardly moved. The valence-band top and the gap of 1.04 eV are HSE06's by our DFT code for the crystal's own cell, whose atoms were relaxed likewise, but on a k-mesh and with its symmetry kept. That hardly changed the gap.", "A carrier is widely spread in the hybrid. In so small a cell such a hole's exchange with itself and the size correction tend to make its level too deep, and it may really be shallow.", "At each structure's end our DFT code searched for a lower electronic state, with the net spin free. The atoms were held in that search, so it can miss a state that is lower only once they have moved. For the states that count it found none more than 0.03 eV lower.", "With r²SCAN+rVV10, VASP also relaxed the states that are stable or nearly so in a larger supercell, of 96 atoms whose images lie 14.6 Å apart, and corrected them likewise. That changed their energies by −0.15 eV at +2, −0.40 eV at 0, −0.22 eV at −1 and −0.04 eV at −2. In that cell they and the perfect crystal were last relaxed with four k-points in place of one, which by itself changed their energies by up to 0.01 eV, except that a state with a trapped or a widely spread carrier kept one, and takes that change from a state without it. HSE06 wasn't run in that cell, and its energies at those charges are given the same changes. A still larger cell might move a level by up to as much again, either way. Any other charge takes the change of the nearest one that was repeated.", "As the Fermi level rises through the gap, the defect's charge goes from 0 to −1, then −2. (0/−1) lies 0.22 eV above the valence-band top and 0.82 eV below the conduction-band bottom. (−1/−2) lies 0.39 eV above the valence-band top and 0.64 eV below the conduction-band bottom. No positive state was found to be stable in the gap (though the crossing (+2/0) lies only 0.10 eV inside the valence band).", "Counting from the valence-band top, the study from r²SCAN+rVV10's energies, in the same gap, has (0/−1) at 0.04 eV; (−1/−2) at 0.31 eV.", "At a charge of −2, it has 4 As at 2.47 Å, where In had 4 As at 2.63 Å. At a charge of −1, with one unpaired electron and 41% of the atoms' spin on two As, it has 4 As at 2.48 to 2.53 Å, where In had 4 As at 2.63 Å. At a charge of 0, with two unpaired electrons and 51% of the atoms' spin on two As, it has 4 As at 2.47 to 2.67 Å, where In had 4 As at 2.63 Å.", "At a charge of +2 it can rearrange, but the best such structure that was found misses being stable by 0.20 eV where it comes nearest: it has 7 As at 2.69 to 3.00 Å, 1 Al at 2.73 Å and 2 In at 2.74 to 2.76 Å, where In had 4 As at 2.63 Å, and lies 2.6 Å off the site, and one As atom has moved 2.5 Å towards the defect's site, and two As have formed a bond of 2.51 Å.", "The defect's own relaxation in HSE06 gained 0.01 eV at +2, 0.01 eV at +1, 0.06 eV at 0, 0.01 eV at −1 and 0.00 eV at −2. At a charge of 0 and −1 a carrier has a wide orbital, which in so small a cell gains up to 0.10 eV too much by exchange with itself, so it may be bound that much less.", "The following capture's numbers are only for information, and aren't settled, since a carrier has a wide orbital, which so small a cell confines. At a charge of −1 the defect can capture an electron from the conduction-band bottom, which frees 0.64 eV. The atoms then move, by 1.5 amu^½ Å in mass-weighted distance, and give 0.08 eV to phonons, so the emission peaks at 0.57 eV. Of that relaxation, 0.02 eV is the correction for the cell's size, mostly for the ions' polarisation beyond it. The motion and its forces are only those within the cell. They relax too little within the cell for the phonons' energy to be told from noise, but by a classical estimate the band is 0.15 eV wide at half its height at 300 K. As it came, that energy is 27 meV, for a Huang–Rhys factor of 2.9, which is only for information. The two states' parabolas cross 1.0 eV up, which is the classical barrier to capture without light. Any error in HSE06's gap passes into these energies.", "The charge −1 is stable by only 0.09 eV, which is within this method's error, so it may not be stable at all.", "The search can miss holes that are trapped on separate anions, and the hybrid was given a further start for them only where its notes say so, on one choice of atoms. So a state with several holes may lie lower than any here, by some tenths of an eV or more, which would move or add levels on the valence band's side."], "on DD-RSH-CAM": ["Our DFT code then relaxed the perfect cell and six of the defect's structures in DD-RSH-CAM, on the same lattice but without dispersion forces. The perfect cell's atoms hardly moved. That hardly changed the gap. DD-RSH-CAM's share of exact exchange falls from 100% at short range to 9% at long range, which is the inverse of the crystal's electronic permittivity, and is half way between at 0.4 Å.", "A carrier is widely spread in the hybrid. In so small a cell such a hole's exchange with itself and the size correction tend to make its level too deep, and it may really be shallow.", "At each structure's end our DFT code searched for a lower electronic state, with the net spin free. The atoms were held in that search, so it can miss a state that is lower only once they have moved. For the states that count it found none more than 0.03 eV lower.", "With r²SCAN+rVV10, VASP also relaxed the states that are stable or nearly so in a larger supercell, of 96 atoms whose images lie 14.6 Å apart, and corrected them likewise. That changed their energies by −0.15 eV at +2, −0.40 eV at 0, −0.22 eV at −1 and −0.04 eV at −2. In that cell they and the perfect crystal were last relaxed with four k-points in place of one, which by itself changed their energies by up to 0.01 eV, except that a state with a trapped or a widely spread carrier kept one, and takes that change from a state without it. DD-RSH-CAM wasn't run in that cell, and its energies at those charges are given the same changes. A still larger cell might move a level by up to as much again, either way. Any other charge takes the change of the nearest one that was repeated.", "As the Fermi level rises through the gap, the defect's charge goes from 0 to −1, then −2. (0/−1) lies 0.25 eV above the valence-band top and 0.90 eV below the conduction-band bottom. (−1/−2) lies 0.46 eV above the valence-band top and 0.69 eV below the conduction-band bottom. No positive state was found to be stable in the gap (though the crossing (+2/0) lies only 0.02 eV inside the valence band).", "Counting from the valence-band top, the study from r²SCAN+rVV10's energies, in HSE06's gap of 1.0 eV, has (0/−1) at 0.04 eV; (−1/−2) at 0.31 eV. That puts (0/−1) 0.99 eV and (−1/−2) 0.72 eV below HSE06's conduction-band bottom.", "At a charge of −2, it has 4 As at 2.47 Å, where In had 4 As at 2.63 Å. At a charge of −1, with one unpaired electron and 38% of the atoms' spin on two As, it has 4 As at 2.47 to 2.51 Å, where In had 4 As at 2.63 Å. At a charge of 0, with two unpaired electrons and 46% of the atoms' spin on two As, it has 4 As at 2.45 to 2.63 Å, where In had 4 As at 2.63 Å.", "At a charge of +2 it can rearrange, but the best such structure that was found misses being stable by 0.04 eV where it comes nearest: it has 7 As at 2.70 to 3.00 Å, 1 Al at 2.73 Å and 2 In at 2.74 to 2.77 Å, where In had 4 As at 2.63 Å, and lies 2.6 Å off the site, and one As atom has moved 2.5 Å towards the defect's site, and two As have formed a bond of 2.51 Å.", "The defect's own relaxation in DD-RSH-CAM gained 0.01 eV at +2, 0.01 eV at +1, 0.03 eV at 0, 0.00 eV at −1 and 0.00 eV at −2. At a charge of 0 and −1 a carrier has a wide orbital, which in so small a cell gains up to 0.16 eV too much by exchange with itself, so it may be bound that much less.", "The following capture's numbers are only for information, and aren't settled, since a carrier has a wide orbital, which so small a cell confines. At a charge of −1 the defect can capture an electron from the conduction-band bottom, which frees 0.69 eV. The atoms then move, by 1.2 amu^½ Å in mass-weighted distance, and give 0.06 eV to phonons, so the emission peaks at 0.63 eV. Of that relaxation, 0.02 eV is the correction for the cell's size, mostly for the ions' polarisation beyond it. The motion and its forces are only those within the cell. They relax too little within the cell for the phonons' energy to be told from noise, but by a classical estimate the band is 0.14 eV wide at half its height at 300 K. As it came, that energy is 25 meV, for a Huang–Rhys factor of 2.6, which is only for information. The two states' parabolas cross 1.5 eV up, which is the classical barrier to capture without light. Any error in DD-RSH-CAM's gap passes into these energies.", "The charge −1 is stable by only 0.11 eV, which is within this method's error, so it may not be stable at all.", "The search can miss holes that are trapped on separate anions, and the hybrid was given a further start for them only where its notes say so, on one choice of atoms. So a state with several holes may lie lower than any here, by some tenths of an eV or more, which would move or add levels on the valence band's side."]}, "run_times": ["HSE06 single point, with a search for lower states, in our DFT code, 2 runs (48 atoms): 60 to 203 s each on 8 vCPUs (AMD EPYC, Intel Xeon).", "HSE06 relaxation, with a search for lower states, in our DFT code, 7 runs (48 atoms): 196 to 1,025 s each on 8 vCPUs (AMD EPYC, Intel Xeon).", "HSE06 band edges of the host in our DFT code (8 atoms): 7 s on 16 vCPUs (AMD EPYC).", "HSE06 relaxation of the host's own cell in our DFT code (8 atoms): 22 s on 8 vCPUs (Intel Xeon).", "HSE06 band edges of the host in our DFT code (8 atoms): 18 s on 8 vCPUs (AMD EPYC).", "DD-RSH-CAM single point, with a search for lower states, in our DFT code, 2 runs (48 atoms): 101 to 281 s each on 8 vCPUs (AMD EPYC, Intel Xeon).", "DD-RSH-CAM relaxation, with a search for lower states, in our DFT code, 7 runs (48 atoms): 147 to 1,490 s each on 8 vCPUs (AMD EPYC, Intel Xeon).", "DD-RSH-CAM band edges of the host in our DFT code (8 atoms): 8 s on 16 vCPUs (AMD EPYC).", "DD-RSH-CAM relaxation of the host's own cell in our DFT code (8 atoms): 57 s on 8 vCPUs (Intel Xeon).", "DD-RSH-CAM band edges of the host in our DFT code (8 atoms): 63 s on 8 vCPUs (Intel Xeon).", "HSE06 single point of a reference in our DFT code, 2 runs (1 atoms): 7 to 15 s each on 8 vCPUs (AMD EPYC).", "r²SCAN+rVV10 single point, with a search for lower states, in our DFT code, 4 runs (48 atoms): 81 to 409 s each on 8 vCPUs (Intel Xeon).", "r²SCAN+rVV10 single point of a reference in our DFT code, 2 runs (1 atoms): 3 s each on 8 vCPUs (AMD EPYC)."]}